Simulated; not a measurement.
{"step": "CH3C(CH)CH* → CH3CCH* + CH*", "face": "RhAl(110)", "about": "Part of a network of reactions for the thermal atomic layer deposition of RhAl on itself. The slab was cut from the crystal at rev-vdW-DF2's lattice (a = 2.990 Å), and is 6.4 Å thick, with its lowest 50% of atoms held and Al and Rh outermost. In rev-vdW-DF2 it had the lowest surface energy of 8 endings of 5 low-index faces that aren't polar, each in its smallest cell, at chemical potentials midway between those of the film's equilibria with its two neighbouring solids. In rev-vdW-DF2's tests of this slab with Cl, CO and an adatom, a finer k-mesh than the energies' moved an energy of adsorption by up to 0.04 eV (2.3%), a wider cell (where the site was the same) by 0.009 eV (0.5%), and more held layers by 0.06 eV (3.7%), where the percentages are of those energies' mean size.", "method": "Plane-wave PAW DFT in our DFT code. rev-vdW-DF2 made the structures and vibrations, from starts that learned potentials proposed, and r²SCAN+rVV10, optB88-vdW and RPBE are single points on those structures. optB88-vdW is close kin to rev-vdW-DF2, so their agreement shows little, and RPBE has no dispersion, so it binds large fragments too weakly. A star marks what is adsorbed. Each fragment is alone in its cell on a clean face, where a film that grows is crowded and rough. Energies are electronic, with no zero-point energy unless they say so. The slab is Al32Rh32, with its lowest 32 atoms held, in a cell of 1.01 nm² by 25 Å, with a dipole correction. Its k-mesh is 2×2 shifted for structures and 3×3 for energies, which are extrapolated from a Gaussian smearing of 0.2 eV. Each energy had a search for lower electronic states. rev-vdW-DF2's also tested for a magnet, and the other methods have spin only where it found one. Wavenumbers are with the slab held still, so by the reduced mass the stretch of a bond to one of its atoms is too low, by up to about half where that atom is much the lighter. Reactants and products are each at their lowest found, and apart, from runs that aren't among those timed here. Atoms count as bonded within 1.22 times the sum of their covalent radii plus 0.1 Å, and hollows of different stacking aren't told apart.", "search": "The learned potential PET-MAD began 18 scans and 40 guesses with the bonds half made, and refined the lowest, which it also tried at 24 other places. Another learned potential climbed from 32 copies of the lowest tops. DFT tried 4 of the lowest paths, and a lower one may exist. Moves between sites and conformers are taken to be faster than the step. One calculator jumped between all these structures, which is the likely cause of any warning on its trajectory's energy.", "known_errors": ["Against 15 barriers of small molecules on Ru, Rh, Ir and NiAl, derived from measurements (three are those of functionals that match molecular beams, one of them RPBE), the mean absolute error was 0.41 eV (46% of the mean size) in rev-vdW-DF2, 0.50 (55%) in r²SCAN+rVV10, 0.35 (39%) in optB88-vdW and 0.16 (18%) in RPBE. On average rev-vdW-DF2 put the 7 from the gas 0.56 eV (77%) too low, the 5 splittings on the surface 0.29 eV (31%) too low and the 3 recombinations 0.28 eV (22%) too high. In rev-vdW-DF2, 29 differences between them of over 0.2 eV (0.87 on average) were 58% off, and 86% had the right sign. So rev-vdW-DF2 missed our pass mark (0.2 eV and 25%, with differences under 50% off and 85% right in sign). RPBE met it. Trends between faces are barely tested. No measured case had a halogen, a precursor or a large ligand, or was on Mo or a silicide.", "A random 162 steps were searched again on PET-MAD alone, about three times as hard and from another seed. In rev-vdW-DF2 its top was over 0.1 eV lower (about 14% of a typical barrier) in 24, and that much higher in 11. Only 10 of the lower ones were converged saddles that lead to the products, and those were at most 0.5 eV lower.", "As a test of the program alone, VASP made r²SCAN+rVV10 single points on the same structures for 1099 steps of smaller fragments without spin. Its barriers differed from our DFT code's by a mean 0.004 eV (0.6% of their mean size), and by at most 0.03."], "outcome": "The top is a saddle that was converged on DFT's forces, with a negative curvature along its mode. DFT relaxations from its two sides gave the structures before and after it. Those could stop at 0.05 eV/Å, so either may be a shelf and no true minimum.", "top_above_the_reactants_eV": {"rev-vdW-DF2": 1.21, "r²SCAN+rVV10": 1.29, "optB88-vdW": 1.18, "RPBE": 1.33, "range": "0.15 eV, 12% of their mean size (0.11 eV without RPBE)"}, "reaction_energy_eV": {"rev-vdW-DF2": 0.14, "r²SCAN+rVV10": 0.03, "optB88-vdW": 0.12, "RPBE": 0.22, "range": "0.19 eV, 149% of their mean size (0.11 eV without RPBE)", "signs": "too near zero to tell"}, "rates": {"about": "By transition-state theory, at kT/h over the highest in free energy of the top and the two sides, with no tunnelling, diffusion or count of equivalent paths. Where two fragments meet, a constant is per site, and is to be multiplied by both coverages. The adsorbate's atoms vibrate harmonically on a rigid slab, with imaginary modes and those under 50 cm⁻¹ raised to that, which understates the entropy of what is loosely bound.", "°C": [200, 300, 400], "forward": {"rev-vdW-DF2_zero_point_change_to_the_top_eV": -0.1, "rev-vdW-DF2_prefactor_over_the_top_at_300_°C_per_s": "7.8e+12", "log10_rate_constant_per_s": {"rev-vdW-DF2": [0.9, 3.1, 4.6], "r²SCAN+rVV10": [0.1, 2.4, 4.0], "optB88-vdW": [1.3, 3.4, 4.9], "RPBE": [-0.3, 2.1, 3.8], "range": [1.6, 1.3, 1.1], "range_without_RPBE": [1.2, 1.0, 0.9]}}, "backward": {"rev-vdW-DF2_zero_point_change_to_the_top_eV": -0.01, "rev-vdW-DF2_prefactor_over_the_top_at_300_°C_per_s": "3.6e+12", "log10_rate_constant_per_s": {"rev-vdW-DF2": [1.3, 3.3, 4.7], "r²SCAN+rVV10": [-0.8, 1.6, 3.2], "optB88-vdW": [1.4, 3.4, 4.8], "RPBE": [0.9, 2.9, 4.4], "range": [2.2, 1.8, 1.6], "range_without_RPBE": [2.2, 1.8, 1.6]}}}, "in_rev-vdW-DF2": {"apart": {"CH3C(CH)CH*": "C to 1 Al and 2 Rh; C to 1 Rh; C to 1 Al and 1 Rh", "CH*": "C to 2 Al and 2 Rh", "CH3CCH*": "C to 2 Al and 1 Rh (×2)"}, "along_the_path": {"before": {"eV_against_the_top_on_the_structures_mesh": -1.2, "parting_C1–C3_Å": 1.44, "bonded": "C to 1 Al and 1 Rh (×2); C to 1 Al"}, "top": {"eV_against_the_top_on_the_structures_mesh": 0.0, "parting_C1–C3_Å": 2.36, "bonded": "C to 1 Al and 2 Rh; C to 1 Al and 1 Rh (×2)"}, "after": {"eV_against_the_top_on_the_structures_mesh": -0.03, "parting_C1–C3_Å": 2.82, "bonded": "C to 1 Al and 2 Rh; C to 1 Al and 1 Rh (×2)"}}, "at_the_top": {"bonds_to_the_slab_Å": {"C1–Rh(s)": [2.0, 2.16], "C1–Al(s)": [2.02], "C3–Al(s)": [2.11], "C3–Rh(s)": [2.31], "C4–Al(s)": [2.0], "C4–Rh(s)": [2.24]}, "own_bonds_Å": {"C1–H2": 1.1, "C3–C4": 1.38, "C4–H5": 1.1, "C3–C6": 1.5, "C6–H7": 1.1, "C6–H8": 1.1, "C6–H9": 1.1}, "bader_charge_e": -1.71, "bader_charges_e": {"C1": -0.73, "H2": 0.07, "C3": -0.48, "C4": -0.68, "H5": 0.04, "C6": 0.04, "H7": 0.01, "H8": 0.01, "H9": 0.02}, "work_function_eV": {"clean": 5.05, "with_it": 4.52}, "d_band_centre_of_the_bonded_atoms_when_clean_eV": -1.61, "largest_move_of_a_slab_atom_Å": 0.2, "wavenumbers_cm-1": "54 140 153 176 242 300 351 388 418 559 570 678 777 803 922 974 986 1103 1338 1358 1411 1422 2914 2974 2992 2997 3036", "structure_Å": "C1 0.00 0.00 1.20; H2 -0.14 0.05 2.28; C3 1.47 -1.78 1.67; C4 0.73 -2.94 1.59; H5 0.79 -3.68 2.40; C6 2.29 -1.35 2.86; H7 2.95 -0.50 2.63; H8 1.61 -1.05 3.68; H9 2.91 -2.18 3.22; Al(s) 1.43 -0.62 -0.09; Rh(s) 0.30 1.72 -0.07; Rh(s) -1.39 -0.50 -0.16; Rh(s) 2.23 -3.10 -0.07; Al(s) -0.60 -2.99 0.10"}}, "doubts": ["Some of these results are doubtful; see the notes after them."], "notes_on_the_results": {"doubts": ["On a rigid slab the saddle has no imaginary mode, so its lowest one is left out of the rates."]}, "run_times": ["a search for a fragment's poses with the learned potential PET-MAD (73 atoms): 293 s on 16 vCPUs (AMD EPYC).", "a search for a step's saddles with the learned potential PET-MAD (73 atoms): 475 s on 16 vCPUs (Intel Xeon).", "rev-vdW-DF2 search for a saddle and its ends in our DFT code, with the learned potential PET-MAD choosing the steps, 2 runs (73 atoms): 274 to 468 s each on 16 vCPUs (AMD EPYC).", "rev-vdW-DF2 relaxation of a slab in our DFT code (64 atoms): 21 s on 16 vCPUs (AMD EPYC).", "rev-vdW-DF2 single point on a slab in our DFT code, with a search for lower electronic states, 3 runs (64 to 73 atoms): 12 to 252 s each on 16 vCPUs (AMD EPYC).", "r²SCAN+rVV10 single point on a slab in our DFT code, with a search for lower electronic states, 2 runs (64 to 73 atoms): 72 to 90 s each on 16 vCPUs (AMD EPYC).", "optB88-vdW single point on a slab in our DFT code, with a search for lower electronic states, 2 runs (64 to 73 atoms): 21 to 39 s each on 16 vCPUs (AMD EPYC).", "RPBE single point on a slab in our DFT code, with a search for lower electronic states, 2 runs (64 to 73 atoms): 18 to 53 s each on 16 vCPUs (AMD EPYC, Intel Xeon).", "searches for saddles and their ends with a learned potential, and not DFT (73 atoms): 21 s on one shared H100.", "rev-vdW-DF2 force constants of an adsorbate by finite differences in our DFT code, 2 runs (73 atoms): 263 to 283 s each on 16 vCPUs (AMD EPYC)."]}